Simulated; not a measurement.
{"formula": "Sr5Cr3O12F", "space_group": "P6_3", "property": "relaxed structure and formation energy", "method": {"name": "r²SCAN+U (U = 1 eV on Cr)", "program": "dft", "known_error": "On oxides and halides with a U in our tests, it missed measured formation enthalpies by 0.03 eV per atom and volumes by 1% on average. Its competing phases and elements may have used any of our builds. Put on one zero, their energies agreed within 0.13 meV per atom in nine of ten, but about one magnetic run in fifty ended in another state."}, "notes": ["A learned potential took the relaxation's first steps, and DFT finished it. No distortion of lower symmetry was looked for, except any that an order of spins or orbitals brings, so the crystal may be unstable against one.", "The hull is built from a list of measured and predicted phases of these elements, in the same method. Most of those were relaxed by a learned potential and then loosely by DFT, which in a few left the potential's cell as it was.", "The energies of the metals with a U, and of O₂, F₂ and Cl₂, each have a shift that is fitted to measured formation enthalpies.", "In our tests on fluorides of Cr and Co, the method favoured the metal's higher valence by about 0.2 eV per metal atom, which bears on the energy above the hull.", "A label such as Sr1 counts that element's sites, in the structure's order.", "The formation energy is relative to fcc Sr (ferromagnetic in r²SCAN, unlike the real metal; the moments lower that metal by about 8 meV per Sr atom), Cr's fitted energy, O₂'s fitted energy and F₂'s fitted energy.", "r²SCAN+U can choose the wrong magnetic order, or give one to a crystal that really has none.", "With a U, an order of the d orbitals can distort a crystal far more than it really does."], "caution": "Some of these results are doubtful; see the notes after them.", "values": {"formation_energy_eV_per_atom": -2.803, "energy_above_hull_meV_per_atom": 0, "band_gap_eV": 0.56, "gap_is_direct": false, "least_direct_gap_eV": 0.6, "density_g_per_cm3": 4.19, "volume_Å3_per_atom": 15.19, "magnetic_order": "ferromagnetic", "kind_of_order_is_decided_in_this_method": false, "net_moment_μB_per_formula_unit": 3.0, "dimensions_of_bonding": 3, "is_polar": true, "nearest_neighbours_Å": {"Cr–O": 1.69, "Sr–F": 2.44, "Sr–O": 2.51}, "neighbours": {"Sr1": "9 O (3 at 2.58, 3 at 2.60 and 3 at 2.87 Å)", "Sr2": "9 O (3 at 2.56, 3 at 2.58 and 3 at 3.02 Å)", "Sr3": "1 F at 2.44 Å and 6 O at 2.51 to 2.73 Å [distorted SrFO₆ pentagonal bipyramid]", "Cr": "4 O (2 at 1.69 and 2 at 1.70 Å) [CrO₄ tetrahedron, angles 106 to 116°]", "O1": "1 Cr at 1.69 Å and 3 Sr (1 at 2.51, 1 at 2.63 and 1 at 3.02 Å)", "O2, O3 and O4": "1 Cr at 1.69 to 1.70 Å and 3 Sr at 2.51 to 2.87 Å", "F": "3 Sr at 2.44 Å"}, "shortest_distances_of_other_pairs_Å": {"Sr–Cr": 3.28, "Sr–Sr": 3.72}, "lowest_mixture_of_other_formulas": [{"formula": "Sr3Cr2O8", "space_group": "C2", "share_of_atoms": 0.929, "formation_energy_eV_per_atom": -2.668, "structure_is_from": "the Materials Project"}, {"formula": "SrF2", "space_group": "Fm-3m", "share_of_atoms": 0.071, "formation_energy_eV_per_atom": -4.254, "structure_is_from": "the Materials Project"}], "energy_above_that_mixture_meV_per_atom": -22}, "structure": {"cell": {"a": 9.953, "c": 7.435}, "sites": [["Sr", "2b", "1/3", "2/3", 0], ["Sr", "2b", "1/3", "2/3", 0.5], ["Sr", "6c", 0.0095, 0.2496, 0.2525], ["Cr", "6c", 0.0303, 0.3993, 0.7533], ["O", "6c", 0.0859, 0.3355, 0.5723], ["O", "6c", 0.0965, 0.3513, 0.9376], ["O", "6c", 0.1277, 0.5967, 0.7479], ["O", "6c", 0.1663, 0.6869, 0.2521], ["F", "2a", 0, 0, 0.2683]], "relaxed_in": "r²SCAN+U (U = 1 eV on Cr)", "before_relaxation": {"source": "a calculated one from the Materials Project", "space_group": "P6_3/m", "cell": {"a": 9.908, "c": 7.272}, "sites": [["Sr", "4f", "1/3", "2/3", 0.0001], ["Sr", "6h", 0.2364, 0.0056, 0.25], ["Cr", "6h", 0.0274, 0.6247, 0.25], ["O", "6h", 0.1241, 0.5231, 0.25], ["O", "6h", 0.4767, 0.3067, 0.25], ["O", "12i", 0.0905, 0.7435, 0.0639], ["F", "2b", 0, 0, 0]]}}, "notes_on_the_results": {"notes": ["The crystal's relaxation moved far from the starting structure.", "The crystal's relaxation began in space group P6_3/m with 42 atoms in the primitive cell, and didn't keep that symmetry.", "Through their 9 O, Sr1 and Sr2 each share faces with 2 Sr, edges with 6 Sr and 3 Cr, and corners with 3 Cr. Through its 6 O and 1 F, Sr3 shares edges with 4 Sr and 1 Cr, and corners with 6 Sr and 4 Cr. Through its 4 O, Cr shares edges with 3 Sr, and corners with 6 Sr.", "Another structure of this formula, one from the Materials Project in space group P6_3/m, is level with the crystal, and has nearly the same volume.", "The magnetic order is undecided, since the lowest states are too close to rank with confidence.", "The gap depends on the order: in r²SCAN+U and on the same k-points, another state, with opposed spins and no net moment, has a gap that is 0.11 eV wider.", "Occupations of the d shells' natural orbitals, out of 1 for each spin, with U = 1 eV on Cr: Cr, majority 0.97, 0.43, 0.42 × 2, 0.38 and minority 0.39, 0.38, 0.37, 0.33, 0.26.", "The electrons with a U may settle in several states, and this is the lowest that a search found in this cell. The orbitals with a U have less symmetry than the starting structure, and the atoms were free to follow.", "The band gap is indirect, from K to Γ. Both edges of the gap belong to the majority spin. The least direct gap within one spin lies at a point near k = (0.1, 0.19, 0.03). Here k is in the reciprocal axes of the conventional cell.", "In our tests on oxides of tetravalent or pentavalent Cr, so narrow a gap in r²SCAN with a U was typically a quarter of HSE06's. So it may be several times too narrow, though the only one that we could set against measurement was too wide."]}, "run_times": {"relaxation_and_ground_state": ["The learned potential PET-OMat, first guess at the structure, which DFT may not use (42 atoms): 12 s on 4 vCPUs (AMD EPYC).", "r²SCAN+U single point, 25 runs: from 14 s (42 atoms, 24 k-points, light settings) to 4.8 min (42 atoms, 96 k-points, spin-polarised) on 16 vCPUs, summing to 26 min.", "r²SCAN+U search for the lowest filling of the orbitals (42 atoms, 2×2×2 k-mesh, spin-polarised, light settings): 13 min on 16 vCPUs (AMD EPYC).", "r²SCAN+U search for the lowest filling of the orbitals, 2 runs (42 atoms, 6 k-points, spin-polarised, light settings): 83 s to 23 min each on 4 vCPUs.", "r²SCAN+U relaxation, 5 runs (42 atoms, spin-polarised): from 59 s (36 k-points, 3 steps) to 5.4 min (36 k-points, 15 steps) on 16 vCPUs (AMD EPYC), summing to 13 min.", "r²SCAN+U single point with band energies, 2 runs (42 atoms, 72 k-points, spin-polarised): 2.1 min (bands at 35 k-points) and 2.6 min (bands at 65 k-points) on 16 vCPUs (AMD EPYC).", "Together these used 17 vCPU-hours."]}}